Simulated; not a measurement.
{"formula": "NiAl2S4", "space_group": "Imma", "property": "refractive index and optical absorption", "method": {"name": "r²SCAN by independent particles, moved to HSE06's gap, without excitons, local fields, phonons or spin–orbit coupling", "program": "dft", "known_error": "We have no test on magnets, and in our tests on 54 other crystals with direct gaps over 1.2 eV, it missed the refractive index measured below the gap by 3% on average."}, "notes": ["HSE06 can open a false gap in a magnetic chalcogenide, pnictide or intermetallic compound of V, Cr, Fe, Co or Ni that is really a metal, or make a real gap far too wide: in one of our tests three times the measured one.", "The onsets share the error of HSE06's gap. In our tests on 44 magnetic insulators of 3d metals, HSE06 missed the measured gap, mostly an edge of absorption, by 0.7 eV on average, and was usually too wide.", "The remaining notes are on the crystal's structure and ground state.", "r²SCAN can choose the wrong magnetic order, or give one to a crystal that really has none."], "caution": "Some of these results are doubtful; see the notes after them.", "values": {"refractive_index_at_long_wavelengths": 2.59, "electronic_permittivity": 6.7, "refractive_index_at_589_nm": 2.92, "refractive_index_at_589_nm_by_polarisation": {"along a": 2.84, "along b": 2.98, "along c": 2.92}, "birefringence_at_long_wavelengths": 0.034, "birefringence_at_589_nm": 0.14, "abbe_number": null, "onset_of_direct_absorption_at_1_per_μm_eV": 2.25, "onset_above_band_gap_eV": 0.43, "onset_of_direct_absorption_at_10_per_μm_eV": 2.66, "direct_absorption_at_589_nm_per_μm": 0.13, "efficiency_of_an_ideal_solar_cell_0.5_μm_thick_by_direct_absorption_percent": 14.3}, "structure": {"cell": {"a": 6.957, "b": 7.23, "c": 9.727}, "sites": [["Ni", "4e", 0, 0.25, 0.6376], ["Al", "4a", 0, 0, 0], ["Al", "4c", 0.25, 0.25, 0.25], ["S", "8h", 0, 0.0236, 0.2467], ["S", "8i", 0.2345, 0.25, 0.0027]], "relaxed_in": "r²SCAN", "starting_structure": "a guess, made by putting other elements into another crystal's structure, and relaxing or resizing it with learned potentials"}, "ground_state": {"method": "r²SCAN", "program": "dft", "energy_above_hull_meV_per_atom": 28, "magnetic_order": "antiferromagnetic", "kind_of_order_is_decided_in_this_method": false}, "notes_on_the_results": {"notes": ["Every transition is moved up by 1.48 eV, which makes the least direct gap 1.83 eV, as in HSE06. That is also its band gap.", "The transition across r²SCAN's least direct gap is forbidden or nearly so: its Kane energy 2|p|²/m is under 0.01 eV. No transition at that point up to 3.0 eV higher has a mean Kane energy of 1 eV.", "Direct absorption that is under 1 per μm, but can still matter in a thick piece, begins at the least direct gap of 1.83 eV.", "Some polarisation reaches 1 per μm at 2.19 eV, and at 2.37 eV all of them do, a spread of 0.18 eV. By axis, it is first reached at 2.37 eV along a, 2.19 eV along b and 2.37 eV along c.", "Up to 9 eV, the mean ε₂, smoothed by 0.1 eV, has peaks of 6.4 at 3.1 eV and 12 at 8.3 eV.", "Light of 589 nm lies above the direct gap, so the index there is the real part of a complex one, which we haven't tested and which can change fast with the wavelength. The mean index rises by 0.4411 from 656 to 486 nm, for an Abbe number of 4.3, which doesn't count, since the crystal absorbs at or near those wavelengths.", "Sunlight (AM1.5G) offers 18.9 mA/cm² above the band gap of 1.83 eV, of which a film 500 nm thick on a mirror, with no reflection at its front, absorbs 10.3. With only the radiative loss of a perfect absorber with that gap, a film's efficiency would be 14.3%. That is as uncertain as the absorption near the edge.", "The shift exceeds the gap that it corrects, so the strength of the absorption near the edge is uncertain. Where that absorption is strong, the index is uncertain too, even at long wavelengths. In a magnet one shift for all transitions is crude, and those within an ion's own shell, which colour many such crystals, are missing.", "The remaining notes are on the crystal's structure and ground state.", "The crystal's relaxation began in space group Fd-3m with 14 atoms in the primitive cell, and didn't keep that symmetry.", "The magnetic order is undecided, since the states that were compared may fill their orbitals differently.", "Without a U, the gap in r²SCAN of a compound with moments on an open d shell can be several times too narrow."]}, "run_times": {"this_property": ["HSE06 single point with band energies (28 atoms, 3×3×3 k-mesh, bands at 8 k-points, spin-polarised): 2.4 min on 16 vCPUs (Intel Xeon).", "r²SCAN single point with independent-particle optics (28 atoms, 90 k-points, 45-point k-mesh for the optics, 214 bands, k·p interpolation between the k-points, spin-polarised): 69 s on 16 vCPUs (AMD EPYC).", "r²SCAN single point with independent-particle optics (28 atoms, 90 k-points, 1 k-point for the optics, 54 empty bands, spin-polarised): 30 s on 16 vCPUs (AMD EPYC).", "Together these used 65 vCPU-minutes."]}}